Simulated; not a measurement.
{"molecule": "MoHF4", "what": "The cross section and rate for the ionisation of tetrafluorohydridomolybdenum by electrons, with its polarisability, in the gas", "formula": "HF4Mo", "about": "Each species is calculated as one molecule in vacuum, in its lowest form found. Molecules are chosen to fill series, and some have never been made.", "series": ["The ions of MHF4, in the gas", "The ions of MoF4X, in the gas", "The ions of MoHₙF4, in the gas", "The ions of MoH₅₋ₙFₙ, in the gas", "The ions of MoHFₙ, in the gas"], "method": {"structure": "The lowest form found of the neutral, a doublet, from starts that the learned potential OrbMol-v2 proposed. It was relaxed in ωB97X-D3(BJ), in PySCF.", "cross_section": "The binary-encounter-Bethe (BEB) model of Kim and Rudd (Phys. Rev. A 50, 3954), a formula with no fitted constant, on the binding and kinetic energies of Hartree–Fock orbitals from PySCF 2.15.1. Those are in def2-TZVP. The level with the largest share (98%) of the orbital that ωB97X-D3(BJ)'s ion lacks is moved to ωB97M-V's vertical ionisation energy, as is any that lies above that, and the others keep Hartree–Fock's energies, which are often too deep. The rates depend strongly on those levels, so they're rougher than the peak. It's the total over all the ions that a collision gives, but leaves out excitation followed by autoionisation. Orbitals of like energies are listed together. Atoms beyond Ne have that basis uncontracted, and SBKJC core potentials, after Huo and Kim (Chem. Phys. Lett. 319, 576). Ionisation from those cores is left out.", "on_G₀W₀'s_levels": "The same sum, on ωB97X-D3(BJ)'s orbitals in that basis, with their binding energies from PySCF's G₀W₀ (density-fitted, by analytic continuation), and with no level moved. Each estimates a band of the photoelectron spectrum, without spin–orbit coupling, though beyond about 20 eV a real band often breaks up into satellites. Levels that DFT puts deeper than 40 eV only keep DFT's energies, and are marked so. A level's make-up is Löwdin's, in the free atoms' orbitals. Each spin has levels of its own, which only roughly stand for the ion's multiplets.", "dipole_and_polarisability": "ωB97M-V without its VV10 term, in PySCF, with all electrons in x2c-TZVPPall and diffuse functions. The polarisability is the electronic part alone, from the dipole in small static fields."}, "checks_against_measurements": ["On 1 measured peak cross section of a transition metal's compound, BEB on Hartree–Fock's levels is off by 0.30 Å² (2.0%), but that is too few to judge. BEB on G₀W₀'s levels is off by 9.7%.", "The rates, and the cross sections away from the peak, aren't checked.", "On 23 measured first photoelectron bands of transition metals' compounds (mostly closed shells), G₀W₀ is off by a mean of 0.25 eV (2.6%) and at most 0.7 eV, which passes the limit of 5% that was set beforehand. Their deeper levels aren't checked.", "On 16 measured polarisabilities (of hydrides, halides, three metallocenes and OsO4), ωB97M-V is off by a mean of 0.31 Å³ (3.6%), which passes the limit of 6% that was set beforehand, as do its trends. It had no case like this one, so this counts as unchecked."], "doubts": ["Some of these results are doubtful; see the notes after them."], "vertical_ionisation_energy_eV": {"ωB97M-V": 10.42, "PBE0-D3(BJ)": 10.31, "r²SCAN-D4": 9.87, "B2GP-PLYP-D3(BJ)": 10.12, "CCSD(T)": 10.21}, "Hartree–Fock_orbitals_[binding_eV,kinetic_eV,electrons]": [[13.8, 81.5, 1, "moved to the ionisation energy"], [15.3, 37.9, 2], [17.2, 85.9, 6], [17.3, 75.8, 2], [18.2, 81.2, 1], [18.9, 84.3, 4], [19.3, 81.4, 2], [20.0, 78.3, 4], [20.4, 72.4, 3], [21.4, 79.3, 2], [41.7, 108.4, 2], [43.0, 106.3, 4], [44.3, 105.6, 2], [55.2, 51.3, 2], [57.8, 51.2, 4], [88.3, 33.3, 2], [716.2, 1013.4, 8]], "BEB_cross_section_Å²": {"12 eV": 0.0502, "15 eV": 0.146, "20 eV": 0.757, "30 eV": 3.1, "50 eV": 5.7, "70 eV": 6.88, "100 eV": 7.51, "200 eV": 7.04, "500 eV": 4.72, "1000 eV": 3.03}, "its_peak": {"eV": 119, "Å²": 7.58}, "BEB_rate_coefficient_for_Maxwellian_electrons_m³_per_s": {"kT = 2 eV": {"value": 3.1e-17, "with_the_methods'_highest_and_lowest_ionisation_energies": [3.1e-17, 4.1e-17]}, "kT = 3 eV": {"value": 3.6e-16, "with_the_methods'_highest_and_lowest_ionisation_energies": [3.6e-16, 4.1e-16]}, "kT = 5 eV": {"value": 3.6e-15, "with_the_methods'_highest_and_lowest_ionisation_energies": [3.6e-15, 3.8e-15]}, "kT = 10 eV": {"value": 2.9e-14, "with_the_methods'_highest_and_lowest_ionisation_energies": [2.9e-14, 3e-14]}}, "on_G₀W₀'s_levels": {"G₀W₀_levels_[binding_eV,kinetic_eV,electrons,make-up]": [[10.3, 79.7, 1, "63% Mo 4d, 33% F 2p"], [13.6, 53.6, 1, "41% F 2p, 32% H 1s"], [13.9, 45.2, 1, "40% H 1s, 27% F 2p"], [14.8, 87.8, 5, "98% F 2p"], [14.9, 62.5, 1, "68% F 2p, 21% H 1s"], [15.0, 91.0, 1, "98% F 2p"], [15.4, 77.4, 2, "86% F 2p"], [15.9, 83.0, 1, "90% F 2p"], [16.6, 84.1, 5, "95% F 2p"], [17.2, 75.9, 3, "76% F 2p, 20% Mo 4d"], [17.7, 79.6, 2, "78% F 2p"], [17.8, 70.6, 2, "76% F 2p, 24% Mo 4d"], [18.6, 80.3, 2, "76% F 2p"], [35.6, 110.4, 2, "97% F 2s"], [36.4, 105.2, 2, "86% F 2s"], [37.1, 110.5, 2, "92% F 2s"], [37.8, 107.0, 2, "87% F 2s"], [49.1, 50.6, 2, "96% Mo 4p", "DFT's"], [50.5, 50.6, 4, "94% Mo 4p", "DFT's"], [77.1, 33.4, 2, "97% Mo 4s", "DFT's"], [674.6, 1012.9, 8, "100% F 1s", "DFT's"]], "BEB_cross_section_Å²": {"12 eV": 0.0543, "15 eV": 0.224, "20 eV": 1.66, "30 eV": 4.53, "50 eV": 7.48, "70 eV": 8.77, "100 eV": 9.35, "200 eV": 8.53, "500 eV": 5.61, "1000 eV": 3.57}, "its_peak": {"eV": 110, "Å²": 9.38}, "BEB_rate_coefficient_for_Maxwellian_electrons_m³_per_s": {"kT = 2 eV": 5.2e-17, "kT = 3 eV": 6.3e-16, "kT = 5 eV": 6e-15, "kT = 10 eV": 4.3e-14}, "agreement": "Its first level, at 10.35 eV, is 1% below ωB97M-V's vertical ionisation energy. Its peak is 24% above that on Hartree–Fock's levels, and its rate at kT = 3 eV is 77% above theirs."}, "in_ωB97M-V": {"dipole_moment_D": 0.39, "mean_polarisability_Å³": 6.43}, "atoms_in_ωB97X-D3(BJ)_Å": "Mo 0.000 0.000 0.000; H -0.866 -0.495 -1.314; F -0.717 -1.441 0.958; F 1.626 -0.766 0.034; F 0.665 1.413 -1.035; F -0.940 1.157 1.005", "notes_on_the_results": {"doubts": ["CCSD(T) is unsure, since its triples move it by 0.65 eV for the vertical ionisation energy."]}, "run_times": ["ωB97X-D3(BJ) relaxations of a neutral species, with its vibrations, and its single points in four functionals and with spin–orbit coupling, and its ions at that structure, its Hartree–Fock orbitals and its dipole in small fields, in PySCF (6 atoms): 676 s on 4 vCPUs (AMD EPYC).", "ωB97X-D3(BJ) single points of a neutral and its cation, with the neutral's Hartree–Fock orbitals and G0W0 levels, in PySCF (6 atoms): 72 s on 4 vCPUs (Intel Xeon)."]}